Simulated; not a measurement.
{"formula": "Cd3TeS2", "space_group": "Fdd2", "property": "spontaneous polarisation and its reversal", "method": {"name": "r²SCAN+rVV10, with a search for a non-polar structure from which the Berry phase could be followed, at 0 K", "program": "The DFT code, with our own scripts for that search", "known_error": "The error of these figures isn't known, since our tests against measurement counted no such run."}, "notes": ["Of six far references that were found, DFT was given only the two that a learned potential, PET-OMat, chose after relaxing each itself. No value here is the potential's.", "References were sought only in the crystal's primitive cell. An antipolar order that needs a larger cell wasn't tried, and could lie far lower, even below the crystal.", "The search can miss a real ferroelectric, as in our tests it did NaNO₂, which reverses by turning its groups.", "The values leave out spin–orbit coupling.", "The remaining notes are on the crystal's structure and ground state.", "Without spin–orbit coupling, a narrow gap in r²SCAN+rVV10 of a compound of Sb, Te, Hg or Tl can be too wide as well as too narrow."], "caution": "Some of these results are doubtful; see the notes after them.", "values": {"spontaneous_polarisation_μC_per_cm2": null, "switching_barrier_upper_bound_meV_per_atom": null, "polar_well_depth_upper_bound_meV_per_atom": null, "ideal_switching_field_upper_bound_MV_per_cm": null}, "structure": {"cell": {"a": 8.579, "b": 25.74, "c": 12.114}, "sites": [["Cd", "16b", 0.0005, 0.2406, 0], ["Cd", "16b", 0.0184, 0.4186, 0.5164], ["Cd", "16b", 0.0182, 0.0783, 0.511], ["Te", "16b", 0.0017, 0.3295, 0.1331], ["S", "8a", 0, 0, 0.1355], ["S", "8a", 0, 0, 0.6361], ["S", "16b", 0.0006, 0.164, 0.1334]], "relaxed_in": "r²SCAN+rVV10", "starting_structure": "a calculated one from the Alexandria database"}, "ground_state": {"method": "r²SCAN+rVV10", "program": "dft", "energy_above_hull_meV_per_atom": 23, "magnetic_order": "none"}, "notes_on_the_results": {"notes": ["This run failed a check, so its figures are only in these notes, as calculated, and aren't given as values. The non-polar structure that was found is so distant that, without a firm path to it, it says little of the polar well.", "No polarisation or barrier is given. The reference is a non-polar structure halfway to the reversed crystal, but it has no gap, or one under 0.15 eV, in r²SCAN+rVV10 (whose gaps are usually too narrow). Each atom is taken straight to a nearby place of its kind in the reversed copy, so routes on which a group turns far, and most on which layers slide, aren't tried.", "Relaxed with its symmetry held, the reference has space group C2/c, and came out 308 meV per atom above the crystal.", "With its own axes and origin, it has a = 10.656 Å, b = 10.486 Å, c = 12.587 Å and beta = 105.49°, with Cd at 8f (0.0459, 0.2446, 0.4685), Cd at 8f (0.1498, 0.0336, 0.8754), Cd at 8f (0.1615, 0.3798, 0.788), Te at 4c (0.25, 0.25, 0), Te at 4e (0, 0.4007, 0.25), S at 4a (0, 0, 0), S at 4e (0, 0.819, 0.25) and S at 8f (0.241, 0.3291, 0.6219).", "The reference lies so high that it says little of how firmly the crystal is polar, and no depth is given for the polar well.", "The search found only far references, which take a large shear, or a shift of over 1.2 Å for some atom or 0.56 Å as a root mean square. A real crystal may well not switch by so long a route."]}, "run_times": {"this_property": ["The learned potential PET-OMat, screening of polarisation-switching paths (24 atoms, 6 paths): 37 s on 4 vCPUs (AMD EPYC).", "r²SCAN+rVV10 relaxation, 4 runs (24 atoms): from 49 s (30 k-points, 6 steps) to 2.9 min (90 k-points, 7 steps) on 16 vCPUs (Intel Xeon), summing to 6.2 min.", "r²SCAN+rVV10 single point, 2 runs (24 atoms): 31 s (60 k-points) and 72 s (192 k-points) on 16 vCPUs (Intel Xeon).", "r²SCAN+rVV10 single point with band energies, 4 runs (24 atoms, 36 k-points): from 11 s (bands at 12 k-points) to 88 s (bands at 20 k-points) on 16 vCPUs, summing to 3.0 min.", "Together these used 2.9 vCPU-hours."]}}